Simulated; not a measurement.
{"subject": "A step of wet etching: the Si–N bond of Si(OH)₃–NH₂, attacked in water by OH⁻, with 2 further water molecules", "context": "The cluster is a free molecule that stands for one site of silicon nitride, with no lattice to hold it. The etchant is met in TMAH, KOH and ammonia baths. Clusters and etchants are crossed systematically, so this needn't be a workable etch, and one step's rate isn't a film's etch rate.", "cluster_smiles": "O[Si:1](O)(O)[NH2:2]", "etchant_smiles": "[OH-:3]", "numbered_atoms": "1 is the centre, 2 leaves it, and 3 or an atom like it attacks. Protons on N, O, S and halogens are free to move, so the names are of the starting forms.", "total_charge": -1, "method": {"search": "A learned potential (OrbMol-v2), with a correction for the solvent that we fitted to DFT, searched at random for the complexes, intermediates and saddles, with protons passing directly or by way of the other molecules. It kept only paths on which the named etchant breaks the named bond, though a water may bind the centre too, and which leave the cluster's other bonds whole. So an attack by another of the molecules, on another bond or on a capping group may be faster. Most of that search ran on a quicker network that we taught to copy the potential, which then refined the lowest. All structures are closed shells, so no path by way of radicals, or of the solid's own electrons and holes, was searched.", "structures_and_vibrations": "B3LYP-D4 in PySCF, in a C-PCM continuum of water with SMD's radii (but at least 2 Å for metals), then converged the lowest candidates, followed each saddle downhill to both its ends by relaxations in short steps, and gave the vibrations, by differences of its forces. Its basis is def2-SVP on H to F, and def2-TZVP on heavier atoms without the main groups' f functions, with diffuse functions on N, chalcogens and halogens. Every structure, vibration and energy here is from DFT or beyond. ", "energies": "Final energies are single points by PySCF, in the def2-TZVPD basis with density fitting, in SMD's continuum of water at 25 °C, with SMD18's radii for Br and I and at least 2 Å for each metal. Elements past Kr have def2's scalar-relativistic core potentials, and there is no other relativity, no spin–orbit coupling and no counterpoise correction. The second continuum is C-PCM, with 1.2 times the van der Waals radii (1.32 Å for H, and at least 2.4 Å for metals) and no surface tensions. The values in a vacuum are on the same structures. There most ions with two or more negative charges don't bind their last electrons, which only the basis holds in. CCSD(T) is a composite estimate of its basis limit in a vacuum, with ωB97M-V's solvation energy added: Hartree–Fock in quadruple zeta, MP2's correlation extrapolated from triple and quadruple zeta (both by PySCF), and Psi4's DLPNO-CCSD(T) less its local MP2 in triple zeta, with its normal cut-offs, but for a tight one on pairs and looser ones on triples. The bases are jun-cc-pV(n+d)Z for H, B to F and Al to Cl, cc-pwCVnZ for the d block, and aug-cc-pwCVnZ less its highest diffuse shell for the heavier p block, with core potentials from Cu on. The d block's outer cores and the heavier p block's d shells are correlated, and other cores are frozen. On 14 small reactions of ours, the local approximation was 0.014 eV (0.6% of their mean size) from canonical CCSD(T) on average, and at most 0.04 eV (3%), and bound every complex a little too weakly.", "charges_and_bond_orders": "Charges, Wiberg's bond orders (both in intrinsic atomic orbitals) and frontier levels are ωB97M-V's in SMD. Atoms are numbered by their lines in that point's own structure, and angles are in degrees.", "free_energies": "A free energy adds to each method's energy the zero-point and thermal terms of a rigid rotor and harmonic oscillator, with Grimme's free-rotor entropy for soft modes, at 1 mol/L. Each state is the lowest arrangement that was found for it, with no symmetry number or entropy of conformers, so values are for one bond. Changes of conformer and of hydrogen bonds, the moves of protons away from an intermediate's centre or within the reactants' and products' complexes, and a metal's uptake of water are all taken to be fast.", "barriers_and_rates": "The barrier is the largest rise in free energy along the path, from the separate reactants, their complex, or any intermediate that is reached before that rise's top. B3LYP-D4, with estimated thermal terms, judges which minima off the path are so reached. But where such a minimum seemed deep enough to raise the barrier, and its way in lay within about 30 kJ/mol of that top, ωB97M-V at 25 °C settles it for all methods. Every method's barrier is along the path that is lowest by ωB97M-V, which needn't be its own lowest. Rates are Eyring's, with no tunnelling or recrossing. The continuum is that of pure water at 25 °C at every temperature, which is a rough stand-in for a hot or concentrated bath, and its own entropy is counted in the energy. Bringing molecules together costs a gas's entropy here, so a barrier from the separate reactants probably grows too fast with temperature, by roughly 15 kJ/mol in 100 K, and these rates give no reliable activation energy."}, "known_errors": "These calculations missed their check against measurements, in every method. On 31 measured rates of molecules in water, ωB97M-V's barriers are 13 kJ/mol (17%) off on average, which is over a hundredfold in rate. It orders 49 of 53 clearly different pairs of molecules' rates rightly, but its differences are about as far off as the measured ones are large. Against 19 etch rates of Si, Ge and their compounds, each taken as one site's barrier, it's 27 kJ/mol (30%) off, and orders only 16 of 21 clear pairs rightly, so it doesn't predict selectivities. Its 22 activation energies are 30 kJ/mol (51%) too low on average. No molecule tested an oxidation, fluoride's attack on Si, or any bond of Si or Ge but Si–O, and nothing tested HfO₂, ZrO₂, a low-k film or any III–V compound but AlN. For Si–N bonds, ωB97M-V's barriers are 38 kJ/mol (40%) too low on average against six etch rates of silicon nitride, and they wrongly make it faster than silica in dilute HF. Water's own path also runs in such a bath, so a barrier above water's doesn't mean that this etchant slows the step. In our own tests, three new searches in place of the one, with an earlier and less thorough way of following them up, moved 102 barriers by 4 kJ/mol (6%) on average, 13 of them by over 10, and by at most 26. Converging and vibrating the structures again in a triple-zeta basis on every atom moved 21 smaller cases' barriers by 1.2 kJ/mol (1.4%) on average, and by at most 4. The forces leave out the grid's response. Adding it, on a finer grid, moved 34 structures' free energies by 0.3 kJ/mol on average (0.4% of a typical barrier), and by at most 3.", "separate_reactants": {"about": "The zero of every level is the cluster alone at 1 mol/L, and the etchant together with its waters at 1 mol/L, each in the continuum.", "cluster": {"centre": "Si2", "centre's_charge": 1.91, "centre's_neighbours": [{"atoms": "Si2–N1", "group": "NH₂, which leaves", "length_ang": 1.694, "bond_order": 0.83, "charge": -1.07, "hydrogen_bonds_accepted": 0}, {"atoms": "Si2–O3", "group": "OH", "length_ang": 1.649, "bond_order": 0.73, "charge": -0.92, "hydrogen_bonds_accepted": 0, "angle_from_the_leaving_atom": 118}, {"atoms": "Si2–O4", "group": "OH", "length_ang": 1.646, "bond_order": 0.74, "charge": -0.92, "hydrogen_bonds_accepted": 0, "angle_from_the_leaving_atom": 104}, {"atoms": "Si2–O5", "group": "OH", "length_ang": 1.644, "bond_order": 0.73, "charge": -0.92, "hydrogen_bonds_accepted": 0, "angle_from_the_leaving_atom": 111}], "highest_filled_eV": -10.012, "lowest_empty_eV": 0.642}, "etchant_with_its_waters": {"molecules": "OH⁻ + 2 H₂O", "highest_filled_eV": -9.597}}, "mechanism": "associative: the centre takes a new group, and the bond breaks afterwards", "lowest_path_found": [{"point": "the reactants' complex", "molecules": "SiH₄NO₃⁻ + 3 H₂O", "free_energy_at_25_C_kJ_per_mol": {"ωB97M-V": -5.5, "PBE0-D3(BJ)": -9.2, "r²SCAN-D4": -11.4, "LC-ωPBE-D3(BJ)": -0.3, "CCSD(T)": -6.8, "ωB97M-V in C-PCM": -8.5}, "energy_without_thermal_terms_by_ωB97M-V_kJ_per_mol": -77.5, "centre": "Si2", "centre's_charge": 1.83, "centre's_neighbours": [{"atoms": "Si2–N5", "group": "NH₂, which leaves", "length_ang": 1.748, "bond_order": 0.69, "charge": -1.03, "hydrogen_bonds_accepted": 1}, {"atoms": "Si2–O1", "group": "OH", "length_ang": 1.665, "bond_order": 0.69, "charge": -0.96, "hydrogen_bonds_accepted": 0, "angle_from_the_leaving_atom": 106}, {"atoms": "Si2–O3", "group": "O", "length_ang": 1.583, "bond_order": 1.02, "charge": -1.15, "hydrogen_bonds_accepted": 1, "angle_from_the_leaving_atom": 112}, {"atoms": "Si2–O4", "group": "OH", "length_ang": 1.674, "bond_order": 0.68, "charge": -0.94, "hydrogen_bonds_accepted": 0, "angle_from_the_leaving_atom": 106}]}, {"point": "saddle 1", "what": "Between the two ends of its descents, Si2–O6 forms.", "unstable_mode_per_cm": "157i", "that_mode_mostly_changes": ["Si2–O6"], "free_energy_at_25_C_kJ_per_mol": {"ωB97M-V": 38.8, "PBE0-D3(BJ)": 42.1, "r²SCAN-D4": 34.7, "LC-ωPBE-D3(BJ)": 45.6, "CCSD(T)": 41.4, "ωB97M-V in C-PCM": 27.9}, "energy_without_thermal_terms_by_ωB97M-V_kJ_per_mol": -27.0, "centre": "Si2", "centre's_charge": 1.84, "centre's_neighbours": [{"atoms": "Si2–N5", "group": "NH₂, which leaves", "length_ang": 1.714, "bond_order": 0.8, "charge": -1.06, "hydrogen_bonds_accepted": 0}, {"atoms": "Si2–O1", "group": "OH", "length_ang": 1.662, "bond_order": 0.72, "charge": -0.94, "hydrogen_bonds_accepted": 0, "angle_from_the_leaving_atom": 120}, {"atoms": "Si2–O3", "group": "OH", "length_ang": 1.695, "bond_order": 0.65, "charge": -0.95, "hydrogen_bonds_accepted": 0, "angle_from_the_leaving_atom": 96}, {"atoms": "Si2–O4", "group": "OH", "length_ang": 1.662, "bond_order": 0.72, "charge": -0.94, "hydrogen_bonds_accepted": 0, "angle_from_the_leaving_atom": 121}, {"atoms": "Si2–O6", "group": "OH", "length_ang": 2.406, "bond_order": 0.21, "charge": -0.91, "hydrogen_bonds_accepted": 2, "angle_from_the_leaving_atom": 81}]}, {"point": "intermediate 1", "what": "an adduct", "molecules": "SiH₆NO₄⁻ + 2 H₂O", "free_energy_at_25_C_kJ_per_mol": {"ωB97M-V": 7.7, "PBE0-D3(BJ)": 12.3, "r²SCAN-D4": 7.7, "LC-ωPBE-D3(BJ)": 12.7, "CCSD(T)": 6.2, "ωB97M-V in C-PCM": 5.2}, "energy_without_thermal_terms_by_ωB97M-V_kJ_per_mol": -69.7, "centre": "Si2", "centre's_charge": 1.83, "centre's_neighbours": [{"atoms": "Si2–N5", "group": "NH₂, which leaves", "length_ang": 1.768, "bond_order": 0.69, "charge": -1.02, "hydrogen_bonds_accepted": 1}, {"atoms": "Si2–O1", "group": "OH", "length_ang": 1.796, "bond_order": 0.52, "charge": -0.93, "hydrogen_bonds_accepted": 1, "angle_from_the_leaving_atom": 92}, {"atoms": "Si2–O3", "group": "OH", "length_ang": 1.704, "bond_order": 0.66, "charge": -0.94, "hydrogen_bonds_accepted": 0, "angle_from_the_leaving_atom": 117}, {"atoms": "Si2–O4", "group": "OH", "length_ang": 1.702, "bond_order": 0.67, "charge": -0.94, "hydrogen_bonds_accepted": 0, "angle_from_the_leaving_atom": 121}, {"atoms": "Si2–O8", "group": "OH", "length_ang": 1.773, "bond_order": 0.56, "charge": -0.98, "hydrogen_bonds_accepted": 0, "angle_from_the_leaving_atom": 92}]}, {"point": "saddle 2", "what": "Between the two ends of its descents, H15 moves from O7 to N5.", "unstable_mode_per_cm": "1003i", "that_mode_mostly_changes": ["N5–H15", "O7–H15"], "free_energy_at_25_C_kJ_per_mol": {"ωB97M-V": 22.8, "PBE0-D3(BJ)": 21.0, "r²SCAN-D4": 13.3, "LC-ωPBE-D3(BJ)": 24.5, "CCSD(T)": 22.9, "ωB97M-V in C-PCM": 20.8}, "energy_without_thermal_terms_by_ωB97M-V_kJ_per_mol": -46.3, "centre": "Si2", "centre's_charge": 1.84, "centre's_neighbours": [{"atoms": "Si2–N5", "group": "NH₂, which leaves", "length_ang": 1.871, "bond_order": 0.54, "charge": -0.9, "hydrogen_bonds_accepted": 1}, {"atoms": "Si2–O1", "group": "OH", "length_ang": 1.7, "bond_order": 0.67, "charge": -0.94, "hydrogen_bonds_accepted": 0, "angle_from_the_leaving_atom": 90}, {"atoms": "Si2–O3", "group": "OH", "length_ang": 1.699, "bond_order": 0.67, "charge": -0.94, "hydrogen_bonds_accepted": 0, "angle_from_the_leaving_atom": 88}, {"atoms": "Si2–O4", "group": "OH", "length_ang": 1.702, "bond_order": 0.65, "charge": -0.9, "hydrogen_bonds_accepted": 1, "angle_from_the_leaving_atom": 88}, {"atoms": "Si2–O6", "group": "OH", "length_ang": 1.78, "bond_order": 0.58, "charge": -0.97, "hydrogen_bonds_accepted": 0, "angle_from_the_leaving_atom": 176}], "other_changing_bonds": [{"atoms": "N5–H15", "length_ang": 1.318, "bond_order": 0.42}, {"atoms": "O7–H15", "length_ang": 1.204, "bond_order": 0.45}]}, {"point": "intermediate 2", "what": "an adduct", "molecules": "SiH₇NO₄ + OH⁻ + H₂O", "free_energy_at_25_C_kJ_per_mol": {"ωB97M-V": -1.0, "PBE0-D3(BJ)": 0.6, "r²SCAN-D4": -6.5, "LC-ωPBE-D3(BJ)": 1.2, "CCSD(T)": -0.2, "ωB97M-V in C-PCM": -3.3}, "energy_without_thermal_terms_by_ωB97M-V_kJ_per_mol": -75.6, "centre": "Si2", "centre's_charge": 1.85, "centre's_neighbours": [{"atoms": "Si2–N5", "group": "NH₃, which leaves", "length_ang": 2.021, "bond_order": 0.38, "charge": -0.77, "hydrogen_bonds_accepted": 0}, {"atoms": "Si2–O1", "group": "OH", "length_ang": 1.727, "bond_order": 0.64, "charge": -1.0, "hydrogen_bonds_accepted": 0, "angle_from_the_leaving_atom": 178}, {"atoms": "Si2–O3", "group": "OH", "length_ang": 1.668, "bond_order": 0.73, "charge": -0.98, "hydrogen_bonds_accepted": 0, "angle_from_the_leaving_atom": 85}, {"atoms": "Si2–O4", "group": "OH", "length_ang": 1.69, "bond_order": 0.67, "charge": -0.94, "hydrogen_bonds_accepted": 0, "angle_from_the_leaving_atom": 84}, {"atoms": "Si2–O6", "group": "OH", "length_ang": 1.69, "bond_order": 0.67, "charge": -0.94, "hydrogen_bonds_accepted": 0, "angle_from_the_leaving_atom": 84}]}, {"point": "saddle 3", "what": "Between the two ends of its descents, H13 moves from O1 to O7.", "unstable_mode_per_cm": "787i", "that_mode_mostly_changes": ["O7–H13", "O1–H13"], "free_energy_at_25_C_kJ_per_mol": {"ωB97M-V": 2.1, "PBE0-D3(BJ)": 3.3, "r²SCAN-D4": -6.9, "LC-ωPBE-D3(BJ)": 5.1, "CCSD(T)": 4.5, "ωB97M-V in C-PCM": 4.3}, "energy_without_thermal_terms_by_ωB97M-V_kJ_per_mol": -69.1, "centre": "Si2", "centre's_charge": 1.84, "centre's_neighbours": [{"atoms": "Si2–N5", "group": "NH₃, which leaves", "length_ang": 2.061, "bond_order": 0.36, "charge": -0.76, "hydrogen_bonds_accepted": 0}, {"atoms": "Si2–O1", "group": "OH", "length_ang": 1.627, "bond_order": 0.84, "charge": -1.06, "hydrogen_bonds_accepted": 0, "angle_from_the_leaving_atom": 90}, {"atoms": "Si2–O3", "group": "OH", "length_ang": 1.703, "bond_order": 0.64, "charge": -0.91, "hydrogen_bonds_accepted": 1, "angle_from_the_leaving_atom": 83}, {"atoms": "Si2–O4", "group": "OH", "length_ang": 1.75, "bond_order": 0.6, "charge": -0.97, "hydrogen_bonds_accepted": 0, "angle_from_the_leaving_atom": 172}, {"atoms": "Si2–O8", "group": "OH", "length_ang": 1.69, "bond_order": 0.67, "charge": -0.94, "hydrogen_bonds_accepted": 0, "angle_from_the_leaving_atom": 82}], "other_changing_bonds": [{"atoms": "O1–H13", "length_ang": 1.176, "bond_order": 0.46}, {"atoms": "O7–H13", "length_ang": 1.255, "bond_order": 0.4}]}, {"point": "intermediate 3", "what": "an adduct", "molecules": "SiH₆NO₄⁻ + 2 H₂O", "free_energy_at_25_C_kJ_per_mol": {"ωB97M-V": -8.2, "PBE0-D3(BJ)": -5.1, "r²SCAN-D4": -12.8, "LC-ωPBE-D3(BJ)": -4.9, "CCSD(T)": -8.3, "ωB97M-V in C-PCM": -7.3}, "energy_without_thermal_terms_by_ωB97M-V_kJ_per_mol": -77.9, "centre": "Si2", "centre's_charge": 1.82, "centre's_neighbours": [{"atoms": "Si2–N5", "group": "NH₃, which leaves", "length_ang": 2.075, "bond_order": 0.34, "charge": -0.76, "hydrogen_bonds_accepted": 0}, {"atoms": "Si2–O1", "group": "O", "length_ang": 1.614, "bond_order": 0.89, "charge": -1.08, "hydrogen_bonds_accepted": 2, "angle_from_the_leaving_atom": 89}, {"atoms": "Si2–O3", "group": "OH", "length_ang": 1.7, "bond_order": 0.65, "charge": -0.95, "hydrogen_bonds_accepted": 0, "angle_from_the_leaving_atom": 82}, {"atoms": "Si2–O4", "group": "OH", "length_ang": 1.765, "bond_order": 0.58, "charge": -0.98, "hydrogen_bonds_accepted": 0, "angle_from_the_leaving_atom": 171}, {"atoms": "Si2–O6", "group": "OH", "length_ang": 1.7, "bond_order": 0.65, "charge": -0.95, "hydrogen_bonds_accepted": 0, "angle_from_the_leaving_atom": 82}]}, {"point": "saddle 4", "what": "Between the two ends of its descents, Si2–N5 breaks.", "unstable_mode_per_cm": "155i", "that_mode_mostly_changes": ["Si2–N5"], "free_energy_at_25_C_kJ_per_mol": {"ωB97M-V": -7.0, "PBE0-D3(BJ)": -0.9, "r²SCAN-D4": -8.9, "LC-ωPBE-D3(BJ)": 1.1, "CCSD(T)": -5.9, "ωB97M-V in C-PCM": -8.6}, "energy_without_thermal_terms_by_ωB97M-V_kJ_per_mol": -71.0, "centre": "Si2", "centre's_charge": 1.84, "centre's_neighbours": [{"atoms": "Si2–N5", "group": "NH₃, which leaves", "length_ang": 2.47, "bond_order": 0.18, "charge": -0.8, "hydrogen_bonds_accepted": 0}, {"atoms": "Si2–O1", "group": "O", "length_ang": 1.597, "bond_order": 0.93, "charge": -1.09, "hydrogen_bonds_accepted": 2, "angle_from_the_leaving_atom": 84}, {"atoms": "Si2–O3", "group": "OH", "length_ang": 1.682, "bond_order": 0.67, "charge": -0.94, "hydrogen_bonds_accepted": 0, "angle_from_the_leaving_atom": 78}, {"atoms": "Si2–O4", "group": "OH", "length_ang": 1.72, "bond_order": 0.63, "charge": -0.96, "hydrogen_bonds_accepted": 0, "angle_from_the_leaving_atom": 172}, {"atoms": "Si2–O6", "group": "OH", "length_ang": 1.682, "bond_order": 0.68, "charge": -0.94, "hydrogen_bonds_accepted": 0, "angle_from_the_leaving_atom": 78}]}, {"point": "the products' complex", "molecules": "SiH₃O₄⁻ + NH₃ + 2 H₂O", "free_energy_at_25_C_kJ_per_mol": {"ωB97M-V": -62.5, "PBE0-D3(BJ)": -62.9, "r²SCAN-D4": -68.3, "LC-ωPBE-D3(BJ)": -57.9, "CCSD(T)": -64.5, "ωB97M-V in C-PCM": -64.9}, "energy_without_thermal_terms_by_ωB97M-V_kJ_per_mol": -120.3, "centre": "Si2", "centre's_charge": 1.87, "centre's_neighbours": [{"atoms": "Si2–N5", "group": "NH₃, which leaves", "length_ang": 3.675, "bond_order": 0, "charge": -0.83, "hydrogen_bonds_accepted": 1}, {"atoms": "Si2–O1", "group": "O", "length_ang": 1.588, "bond_order": 0.96, "charge": -1.11, "hydrogen_bonds_accepted": 2}, {"atoms": "Si2–O3", "group": "OH", "length_ang": 1.668, "bond_order": 0.68, "charge": -0.94, "hydrogen_bonds_accepted": 0}, {"atoms": "Si2–O4", "group": "OH", "length_ang": 1.669, "bond_order": 0.69, "charge": -0.94, "hydrogen_bonds_accepted": 0}, {"atoms": "Si2–O6", "group": "OH", "length_ang": 1.645, "bond_order": 0.73, "charge": -0.98, "hydrogen_bonds_accepted": 0}], "imaginary_modes_counted_as_real_per_cm": ["17i"]}], "barrier": {"at_25_C_kJ_per_mol": {"ωB97M-V": 44.3, "PBE0-D3(BJ)": 51.2, "r²SCAN-D4": 46.0, "LC-ωPBE-D3(BJ)": 45.9, "CCSD(T)": 48.2, "ωB97M-V in C-PCM": 36.4}, "range_over_the_methods_kJ_per_mol": 14.8, "that_range_as_percent_of_ωB97M-V's_barrier": 33, "by_ωB97M-V_it_runs": "from the reactants' complex to saddle 1", "its_parts_by_ωB97M-V_kJ_per_mol": {"energy_in_a_vacuum": 23.3, "the_continuum": 27.2, "zero_point_energy": -7.0, "thermal_enthalpy": -0.7, "minus_T_times_entropy": 1.5}, "the_same_rise_by_the_structures'_B3LYP-D4_kJ_per_mol": 58.6}, "rates": [{"celsius": 25, "barrier_by_ωB97M-V_kJ_per_mol": 44.3, "log10_of_the_rate_per_second_with_1_mol_per_L_of_etchant": {"ωB97M-V": 5.0, "PBE0-D3(BJ)": 3.8, "r²SCAN-D4": 4.7, "LC-ωPBE-D3(BJ)": 4.8, "CCSD(T)": 4.4, "ωB97M-V in C-PCM": 6.4}, "log10_of_the_dilute_rate_constant_from_the_separate_reactants_by_ωB97M-V_L_per_mol_s": 6.0}, {"celsius": 80, "barrier_by_ωB97M-V_kJ_per_mol": 49.0, "log10_of_the_rate_per_second_with_1_mol_per_L_of_etchant": {"ωB97M-V": 5.6, "PBE0-D3(BJ)": 5.1, "r²SCAN-D4": 6.0, "LC-ωPBE-D3(BJ)": 4.6, "CCSD(T)": 5.2, "ωB97M-V in C-PCM": 7.2}}], "net_reaction": {"about": "That bond's reaction with the neutral reagent, between separate molecules in the continuum with no explicit water, each at 1 mol/L but for water, which is pure. Against eight measured equilibria, ωB97M-V's net reactions are 28 kJ/mol (109%) too favourable for the four in which HF replaces a borate's OH, and 6 (47%) off on average for the rest.", "smiles": "N[Si](O)(O)O + O >> N + O[Si](O)(O)O", "free_energy_at_25_C_kJ_per_mol": {"ωB97M-V": -44.4, "PBE0-D3(BJ)": -42.2, "r²SCAN-D4": -47.3, "LC-ωPBE-D3(BJ)": -41.1, "CCSD(T)": -44.9, "ωB97M-V in C-PCM": -50.0}, "energy_without_thermal_terms_by_ωB97M-V_kJ_per_mol": -36.4}, "other_saddles_or_held_points": {"about": "These are the structures' own B3LYP-D4 energies, with no thermal terms, above the reactants' complex. None is on the paths above.", "list": [{"between": ["the reactants' complex", "intermediate 3"], "is_a_saddle": true, "energy_kJ_per_mol": 67.1, "changing_bonds_ang": ["Si–O 2.48"]}]}, "starts_in_the_search": 9179, "series": ["Si–NH₂, with NH₂ or OH on the centre, in which what changes is the number of OH groups on the centre", "Si(OH)₃ bound to N, in which what changes is the group that leaves", "M(OH)₃–NH₂, in which what changes is the element M", "Si(OH)₃–NH₂ with each etchant"], "structures_ang": {"the separate cluster": ["N -0.417 1.092 0.897", "Si 0.075 -0.104 -0.197", "O 1.586 -0.743 -0.027", "O -1.065 -1.280 -0.042", "O 0.206 0.508 -1.717", "H -0.840 0.843 1.788", "H 0.068 1.985 0.951", "H 1.810 -1.150 0.822", "H -0.874 -2.156 -0.409", "H -0.549 1.004 -2.066"], "the reactants' complex": ["O 0.102 0.801 -1.600", "Si -1.132 0.833 -0.483", "O -0.764 1.516 0.896", "O -2.380 1.585 -1.307", "N -1.629 -0.830 -0.274", "O 2.336 -0.301 -0.326", "O 0.604 -2.364 0.377", "O 1.680 1.416 1.731", "H 0.950 0.438 -1.251", "H 0.702 1.454 1.432", "H -2.277 2.538 -1.450", "H -1.985 -1.292 -1.114", "H -2.307 -0.985 0.474", "H 1.832 -1.112 -0.083", "H 0.598 -3.127 -0.221", "H -0.222 -1.843 0.144", "H 1.668 0.982 2.597", "H 2.222 0.291 0.458"], "saddle 1": ["O 1.861 -0.522 0.053", "Si 0.890 0.653 0.716", "O 2.113 1.673 1.295", "O 0.206 1.651 -0.423", "N 0.125 0.394 2.228", "O -0.870 -0.821 -0.003", "O -2.397 0.786 -1.251", "O 0.407 -2.358 -1.585", "H 1.433 -1.186 -0.524", "H 2.829 1.845 0.669", "H -0.661 1.396 -0.795", "H 0.369 1.016 2.996", "H -0.838 0.081 2.292", "H -1.224 -1.350 0.726", "H -1.896 0.046 -0.747", "H -2.455 0.479 -2.167", "H 0.320 -2.000 -2.481", "H -0.213 -1.784 -0.999"], "intermediate 1": ["O 0.499 -0.851 -1.419", "Si 0.085 -1.086 0.313", "O 1.593 -0.399 0.708", "O -0.104 -2.751 0.014", "N -1.293 0.014 0.187", "O 0.903 1.777 -2.058", "O -0.321 2.602 0.401", "O -0.216 -1.388 2.034", "H -0.121 -1.285 -2.021", "H 2.076 -0.095 -0.073", "H -0.333 -3.234 0.821", "H -2.035 -0.108 0.874", "H -1.705 0.144 -0.736", "H 0.754 0.812 -1.883", "H 0.355 2.616 1.095", "H -0.674 1.660 0.405", "H 0.000 -0.630 2.593", "H 0.537 2.205 -1.256"], "saddle 2": ["O 0.661 -0.644 2.352", "Si 0.489 0.193 0.882", "O 1.720 0.024 -0.276", "O -0.949 1.051 0.575", "N -0.321 -1.313 0.122", "O 1.183 1.694 1.538", "O -0.653 -1.310 -2.377", "O -2.094 0.939 -1.977", "H 1.023 -0.093 3.061", "H 2.380 0.730 -0.233", "H -0.894 1.970 0.876", "H 0.231 -2.152 0.320", "H -1.238 -1.491 0.539", "H 2.085 1.609 1.875", "H -0.472 -1.298 -1.187", "H 0.205 -1.102 -2.776", "H -1.595 0.124 -2.254", "H -1.762 1.069 -1.062"], "intermediate 2": ["O 0.242 -0.480 -1.307", "Si -0.110 1.002 -0.495", "O 0.282 0.491 1.043", "O 0.984 1.934 -1.385", "N -0.544 2.765 0.393", "O -1.727 1.067 -0.982", "O -0.469 -4.097 1.179", "O 1.008 -2.010 0.778", "H 0.273 3.158 0.867", "H 0.601 -0.470 1.058", "H 1.483 1.385 -2.006", "H -1.275 2.659 1.100", "H -0.871 3.470 -0.273", "H -1.970 0.277 -1.486", "H -0.582 -4.511 0.311", "H 0.137 -3.290 1.009", "H 1.956 -2.180 0.872", "H 0.581 -1.170 -0.676"], "saddle 3": ["O -1.241 -0.714 0.280", "Si 0.011 -0.834 -0.753", "O 0.692 0.607 -1.352", "O -0.896 -1.193 -2.206", "N 1.317 -0.502 0.806", "O 0.021 2.704 0.482", "O -1.187 0.907 2.090", "O 0.929 -2.244 -0.920", "H -0.460 2.107 1.125", "H 0.358 0.815 -2.238", "H -1.781 -0.804 -2.187", "H 2.294 -0.494 0.504", "H -1.222 0.053 1.171", "H 0.293 2.087 -0.228", "H 1.140 0.388 1.278", "H -2.105 1.146 2.281", "H 1.230 -1.234 1.514", "H 0.605 -2.794 -1.648"], "intermediate 3": ["O 0.651 -0.103 0.355", "Si -0.547 0.424 -0.590", "O -1.940 1.151 0.061", "O 0.142 1.973 -1.080", "N -1.603 -1.315 -0.186", "O -0.709 -0.118 -2.193", "O 0.848 -2.304 1.685", "O 2.692 1.437 0.557", "H -2.507 -1.354 -0.664", "H -1.855 2.115 0.048", "H 1.026 2.103 -0.703", "H -1.787 -1.412 0.814", "H -1.075 -2.142 -0.473", "H -0.292 0.506 -2.805", "H 0.766 -1.434 1.155", "H 1.715 -2.256 2.112", "H 2.591 1.926 1.387", "H 1.885 0.803 0.519"], "saddle 4": ["O 0.838 -0.157 -0.016", "Si -0.455 0.664 -0.467", "O -1.712 0.893 0.628", "O 0.092 2.293 -0.550", "N -1.557 -1.546 -0.462", "O -1.010 0.534 -2.048", "O 0.914 -2.035 1.776", "O 2.866 1.417 0.386", "H -2.532 -1.534 -0.768", "H -1.712 1.796 0.978", "H 1.015 2.386 -0.262", "H -1.536 -1.957 0.473", "H -1.054 -2.185 -1.080", "H -0.784 1.321 -2.567", "H 0.731 -2.866 1.315", "H 0.851 -1.319 1.058", "H 2.944 1.537 1.343", "H 2.101 0.758 0.263"], "the products' complex": ["O 0.298 -0.332 1.338", "Si -1.212 0.098 1.098", "O -1.521 1.693 1.476", "O -2.302 -0.735 2.050", "N 0.260 0.338 -2.260", "O -1.726 -0.070 -0.455", "O 1.196 -2.446 0.027", "O 2.198 1.102 0.189", "H -2.180 -1.694 2.091", "H -1.203 1.993 2.340", "H 2.035 2.028 0.420", "H 0.099 1.048 -2.978", "H 1.041 0.662 -1.679", "H -1.016 0.076 -1.163", "H 1.159 -2.205 -0.909", "H 0.837 -1.641 0.512", "H 0.576 -0.505 -2.744", "H 1.462 0.589 0.646"]}, "run_times": ["search by a learned potential (OrbMol-v2) plus a model of solvation, 2 runs (8 to 18 atoms): 162 to 1,009 s each on 16 vCPUs (AMD EPYC).", "convergence of saddles, with the descents to their ends, by B3LYP-D4 in C-PCM water, in PySCF, 5 runs (18 atoms): 577 to 708 s each on 4 vCPUs (AMD EPYC).", "relaxation of the lowest candidates by B3LYP-D4 in C-PCM water, in PySCF, 10 runs (3 to 18 atoms): 17 to 468 s each on 4 vCPUs (AMD EPYC, Intel Xeon).", "vibrations by B3LYP-D4 in C-PCM water, in PySCF, 9 runs (18 atoms): 180 to 296 s each on 16 vCPUs (AMD EPYC, Intel Xeon).", "def2-TZVPD single points in PySCF, in four functionals in SMD water, and in ωB97M-V also in C-PCM and a vacuum, 15 runs (3 to 18 atoms): 14 to 578 s each on 4 vCPUs (AMD EPYC, Intel Xeon).", "search by a learned potential (OrbMol-v2) plus a model of solvation, 4 runs (3 to 10 atoms): 10 to 237 s each on 4 vCPUs (AMD EPYC).", "vibrations by B3LYP-D4 in C-PCM water, in PySCF, 5 runs (3 to 10 atoms): 7 to 106 s each on 4 vCPUs (AMD EPYC)."]}